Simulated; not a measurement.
{"material": "perovskite LaScO₃, as a (110) film at −2% biaxial strain", "wanted": "its permittivity, soft modes and gap, as a capacitor's dielectric", "series": ["perovskite LaScO₃, as a (hkl) film at −2% biaxial strain: the film's plane changes", "perovskite LaMO₃, as a (110) film at −2% biaxial strain: M changes", "perovskite LaScO₃, as a (110) film under biaxial strain: the strain changes", "perovskite AScO₃, as a (110) film at −2% biaxial strain: A changes"], "method": "Plane-wave PAW DFT in VASP 6.6.1 (a patched build, r10), at 0 K and without spin, in a neutral periodic cell, La₄Sc₄O₁₂. It has a cutoff of 600 eV, mostly the GW potentials, a correction for Pulay stress, and 16 k-points, moved a quarter of a step off Γ. The learned potential PET-MAD searched for distortions from 34 shaken starts, in 2 orientations, and PBEsol relaxed its lowest minimum. Each functional relaxed the atoms and the lattice itself, and went on downhill wherever a vibration at Γ was unstable, alone or with a strain, whose stiffness was taken from the learned potential. So only distortions with this cell's period were tried. The film is a bulk cell with no surfaces, which can stretch and shear out of its plane. Its strain is counted from the stress-free cell's lattice in the same functional, made cubic at its own volume, and is positive in tension. Force constants are by central differences: along all 57 directions in PBEsol, and along the soft and polar ones (8 in r²SCAN+rVV10 and 8 in the LDA) in the others, with PBEsol's between the rest. Optical permittivities and Born charges are by perturbation theory, which VASP doesn't have for meta-GGAs. So each permittivity that is labelled r²SCAN+rVV10 has that functional's structure and forces, but PBEsol's optical part and Born charges on that structure. For fields of 1 MV/cm, the atoms are relaxed at fixed strain under the field's forces on their zero-field Born charges, with the symmetry that the field leaves. Gaps are on a finer mesh through Γ. A hybrid's is for the r²SCAN+rVV10 structure, as PBEsol's gap there plus the hybrid's change from it on a coarse mesh. The dielectric-dependent hybrid is PBE0 with its share of exact exchange set to 1 over PBEsol's mean optical permittivity there.", "definitions": "Permittivities are relative and at fixed strain, for one domain with classical ions at 0 K, and have no part from moving walls, hopping defects or carriers. a, b and c are the conventional axes of the ideal perovskite structure, as this cell deforms them. Where it shears them, values along a, b and c are along the three perpendicular directions that lie nearest to them. A mean is a third of the trace. A numerical range is for every force constant being 0.1 eV/Å² stiffer or softer, and a permittivity is given as over a value where a direction that carries a dipole is too flat to resolve. The permittivity between two fields is the change in electric displacement over the change in field, each applied to the relaxed cell. An axis's soft mode is the lowest transverse vibration that gives at least a tenth of the ions' permittivity along it, or else the one that gives most. Where several give about a tenth, a slight change in the forces can change which that is. Even with no strain, a film's plane can split equal vibrations, and so their share. A negative frequency is an imaginary one. A polar distortion is one that allows a polarisation which the ions on their ideal sites wouldn't, and may be only a dopant's off-centring. Shifts are from the nearest ideal sites, less the anions' mean shift. Their polarisation has no part from the electrons, and includes that of the atoms that move around a dopant or vacancy, which isn't ferroelectricity. Space groups hold within 0.012 Å, and coordinations are Hoppe's effective ones. A cell's framework is the bonds of the cations on Sc's sites, up to 1.3 times each one's mean length. The cell counts as its phase while it keeps most of the ideal framework's bonds, gains few others, and keeps roughly its shape, so it may be tilted, distorted, or rebuilt around a dopant.", "known_errors": ["Against measurements, where the first method is judged by marks that were set beforehand. In these checks alone, a cell with any polar distortion counts as having a 1/ε of 0, since none of the measured crystals is ferroelectric.", "1/ε of zirconates, hafnates, scandates and like perovskites at room temperature, in r²SCAN+rVV10, PBEsol and the LDA: 22 values are off by a mean 10%, 13% and 11%, or with signs −2.5%, −8% and −2.3% (mark 20%). That passes.", "1/ε between undoped oxides or their axes, in r²SCAN+rVV10, PBEsol and the LDA: 20 changes are off by 23%, 24% and 26% of their mean size (mark 50%); the sign is right in 20, 20 and 20 of 20 (mark 80%). That passes. Scored again afterwards, with each polar cell's own permittivity: 20 changes are off by 24%, 26% and 26% of their mean size; the sign is right in 20, 19 and 20 of 20.", "Anatase's soft mode under strain, with no measurement on strained rutile, in r²SCAN+rVV10, PBEsol and the LDA: 3 changes are off by 113%, 121% and 62% of their mean size (mark 50%); the sign is right in 3, 3 and 3 of 3 (mark 100%). That misses.", "The permittivity in a field has no check against measurements for such oxides.", "Undoped oxides' soft modes at room temperature, in r²SCAN+rVV10, PBEsol and the LDA: 11 values are off by a mean 17%, 27% and 15%, or with signs −14%, −27% and −9% (mark 15%). That misses.", "Lattice constants from rutile to RuO₂, IrO₂ and SnO₂, in r²SCAN+rVV10, PBEsol and the LDA: 6 changes are off by 10%, 17% and 16% of their mean size (mark 20%); the sign is right in 6, 6 and 6 of 6 (mark 100%). That passes.", "Undoped oxides' lattice constants at room temperature, in r²SCAN+rVV10, PBEsol and the LDA: 12 values are off by a mean 0.2%, 0.3% and 1.2%, or with signs −0.2%, −0.3% and −1.2% (mark 0.5%). That passes.", "Undoped oxides' optical permittivity, which for the first method is PBEsol's on its structure, in r²SCAN+rVV10, PBEsol and the LDA: 7 values are off by a mean 15%, 16% and 15%, or with signs 15%, 16% and 15% (mark 10%). That misses.", "Undoped oxides' gaps, mostly optical ones, in HSE06, the dielectric-dependent hybrid, r²SCAN+rVV10, PBEsol and the LDA: 18 values are off by a mean 8%, 6%, 29%, 42% and 40%, or with signs −2.6%, 3.0%, −29%, −42% and −40% (mark 10%); 11 changes are off by 38%, 20%, 38%, 48% and 43% of their mean size (mark 50%); the sign is right in 10, 11, 10, 9 and 10 of 11 (mark 80%). That passes.", "A ferroelectric cell's permittivity is that of one frozen domain. So a dopant or strain that makes it more polar can lower it here, and yet raise it at room temperature, by bringing the Curie point nearer. No such permittivity has a check against measurements.", "A finer k-mesh moved a soft mode's force constant by up to 0.1 eV/Å² in rutile, anatase and SrTiO₃, which is about 3% of a permittivity of 100, and 30% of one of 1,000. Equivalent axes can differ by as much. Four cases were repeated whole on finer meshes, which moved their gaps by under 1%.", "In the first 63 repeats in Quantum ESPRESSO, with other potentials, PBEsol's 1/ε differed by a median 3%. Soft crystals differed more: KTaO₃'s permittivity was about 330 here and 2,500 there, and BaO's 109 and 75.", "The learned potential slightly favours polar forms. Of the first 135 cells that were searched again from another seed, two ended lower, by 1 and 4 meV per formula unit. "], "static_permittivity_normal_to_the_film": {"r²SCAN+rVV10": 27.4, "PBEsol": 28.6, "LDA": 27.1}, "static_permittivity_along_a_b_c": {"r²SCAN+rVV10": [27.8, 27.8, 25.5], "PBEsol": [29.6, 29.6, 27.8], "LDA": [27.9, 27.9, 26.2]}, "mean_static_permittivity": {"r²SCAN+rVV10": 27.1, "PBEsol": 29.0, "LDA": 27.3}, "principal_static_permittivities": {"r²SCAN+rVV10": [25.5, 27.4, 28.3], "PBEsol": [27.8, 28.6, 30.6], "LDA": [26.2, 27.1, 28.7]}, "optical_permittivity_along_a_b_c": {"PBEsol on the r²SCAN+rVV10 structure": [5.13, 5.13, 5.0], "PBEsol": [5.13, 5.13, 4.99], "LDA": [5.15, 5.15, 5.02]}, "normal to the film": {"static_permittivity's_numerical_range": {"r²SCAN+rVV10": [27.0, 27.8], "PBEsol": [28.2, 29.0], "LDA": [26.7, 27.4]}, "permittivity_between_fields_of_±1_MV_per_cm": {"r²SCAN+rVV10": 27.3, "PBEsol": 28.7, "LDA": 27.2}, "polarisation_gained_in_each_field_uC_per_cm2": {"r²SCAN+rVV10": [2.33, 2.33], "PBEsol": [2.46, 2.46], "LDA": [2.32, 2.32]}, "energy_stored_in_each_field_J_per_cm3": {"r²SCAN+rVV10": [1.16, 1.16], "PBEsol": [1.23, 1.23], "LDA": [1.17, 1.17]}}, "soft_mode_along_a_b_c_per_cm": {"r²SCAN+rVV10": [176, 176, 158], "PBEsol": [169, 169, 149], "LDA": [176, 176, 158]}, "its_share_of_the_ions'_permittivity": {"r²SCAN+rVV10": [0.28, 0.28, 0.56], "PBEsol": [0.28, 0.28, 0.59], "LDA": [0.28, 0.28, 0.56]}, "the_cell's_lowest_and_highest_optical_vibration_per_cm": {"PBEsol": [92, 675]}, "gap_eV": {"r²SCAN+rVV10": 4.49, "PBEsol": 3.89, "LDA": 3.86, "HSE06": 5.86, "dielectric-dependent hybrid": 6.05}, "dielectric-dependent_hybrid's_share_of_exact_exchange": 0.197, "space_group": {"r²SCAN+rVV10": "Pnma", "PBEsol": "Pnma", "LDA": "Pnma"}, "a_b_c_A": {"r²SCAN+rVV10": [4.05, 4.05, 3.961], "PBEsol": [4.038, 4.038, 3.947], "LDA": [4.004, 4.004, 3.913]}, "angles_deg": {"r²SCAN+rVV10": [90.0, 90.0, 87.5], "PBEsol": [90.0, 90.0, 87.4], "LDA": [90.0, 90.0, 87.4]}, "volume_per_formula_unit_A3": {"r²SCAN+rVV10": 64.91, "PBEsol": 64.29, "LDA": 62.68}, "mean_polar_shift_of_Sc_along_a_b_c_A": {"r²SCAN+rVV10": [0.0, 0.0, 0.0], "PBEsol": [0.0, 0.0, 0.0], "LDA": [0.0, 0.0, 0.0]}, "mean_angle_at_the_anions_that_join_octahedra_deg": {"r²SCAN+rVV10": 148.6, "PBEsol": 147.9, "LDA": 148.3}, "as_a_film": {"normal_along_a_b_c": [0.71, 0.71, 0.0], "mean_stress_in_the_plane_GPa": {"r²SCAN+rVV10": -4.8, "PBEsol": -4.3, "LDA": -4.6}, "energy_over_the_stress-free_cell_meV_per_formula_unit": {"r²SCAN+rVV10": 30.3, "PBEsol": 25.3, "LDA": 26.6}}, "what_explains_them_in_r²SCAN+rVV10": {"by_element": {"La": {"mean_bond_A": 2.513, "shortest_bond_A": 2.363, "coordination": 6.9, "largest_shift_A": 0.29, "mean_PBEsol_born_charge_along_a_b_c_e": [4.3, 4.3, 3.98]}, "Sc": {"mean_bond_A": 2.087, "shortest_bond_A": 2.064, "coordination": 6.0, "largest_shift_A": 0.0, "mean_PBEsol_born_charge_along_a_b_c_e": [4.04, 4.04, 4.1]}, "O": {"largest_shift_A": 0.58, "mean_PBEsol_born_charge_along_a_b_c_e": [-2.78, -2.78, -2.69]}}, "framework's_bonds": {"ideal": 24, "lost": 0, "new": 0}, "valence_edge": {"over_the_mean_potential_at_the_oxygen_cores_eV": 121.57, "elements'_shares": {"O": 0.96}}, "conduction_edge": {"over_the_mean_potential_at_the_oxygen_cores_eV": 126.06, "elements'_shares": {"Sc": 0.58, "La": 0.38}}}, "changes": {"from": "perovskite LaScO₃, as a (110) film at 0% biaxial strain", "1000 over the static permittivity normal to the film": {"r²SCAN+rVV10": 3.1, "PBEsol": 3.7, "LDA": 4.0, "methods_agree_on_the_sign": "yes"}, "1000 over the mean static permittivity": {"r²SCAN+rVV10": 3.6, "PBEsol": 3.0, "LDA": 3.3, "methods_agree_on_the_sign": "yes"}, "the permittivity between fields of ±1 MV/cm normal to the film": {"r²SCAN+rVV10": -2.6, "PBEsol": -3.7, "LDA": -3.1, "methods_agree_on_the_sign": "yes"}, "the gap, in eV": {"r²SCAN+rVV10": 0.02, "PBEsol": -0.01, "LDA": 0.0, "HSE06": 0.02, "dielectric-dependent hybrid": 0.02, "methods_agree_on_the_sign": "too close to tell"}}, "r²SCAN+rVV10_structure": {"cell_A": [[4.138, 4.138, 0.0], [3.961, -3.961, 0.0], [0.0, 0.0, -7.921]], "fractional_positions": {"La": "0.9513 0.9889 0.5000; 0.0487 0.0111 0.0000; 0.4513 0.5111 0.5000; 0.5487 0.4889 0.0000", "Sc": "0.0000 0.5000 0.7500; 0.0000 0.5000 0.2500; 0.5000 0.0000 0.7500; 0.5000 0.0000 0.2500", "O": "0.0330 0.4020 0.5000; 0.9670 0.5980 0.0000; 0.2967 0.2979 0.8008; 0.5330 0.0980 0.5000; 0.2967 0.2979 0.1992; 0.4670 0.9020 0.0000; 0.2033 0.7979 0.6992; 0.2033 0.7979 0.3008; 0.7967 0.2021 0.8008; 0.7033 0.7021 0.6992; 0.7967 0.2021 0.1992; 0.7033 0.7021 0.3008"}}, "run_times": ["a search with the learned potential PET-MAD, 2 runs (20 atoms): 57 to 70 s each on 16 vCPUs (AMD EPYC, Intel Xeon).", "PBEsol relaxation in VASP, 4 runs (20 atoms): 194 to 726 s each on 16 vCPUs (AMD EPYC).", "PBEsol forces on displaced atoms in VASP, 4 runs (20 atoms): 789 to 1,238 s each on 16 vCPUs (AMD EPYC, Intel Xeon).", "r²SCAN+rVV10 relaxation in VASP, 2 runs (20 atoms): 643 to 705 s each on 16 vCPUs (Intel Xeon).", "PBEsol permittivity and Born charges by perturbation theory in VASP, 3 runs (20 atoms): 768 to 2,696 s each on 16 vCPUs (AMD EPYC).", "r²SCAN+rVV10 forces on displaced atoms in VASP, 4 runs (20 atoms): 738 to 1,310 s each on 16 vCPUs (AMD EPYC, Intel Xeon).", "r²SCAN+rVV10 relaxation under constant forces in VASP (20 atoms): 822 s on 16 vCPUs (Intel Xeon).", "r²SCAN+rVV10 levels on a fine mesh in VASP (20 atoms): 527 s on 16 vCPUs (AMD EPYC).", "PBEsol relaxation under constant forces in VASP (20 atoms): 236 s on 16 vCPUs (AMD EPYC).", "PBEsol levels on a fine mesh in VASP, 3 runs (20 atoms): 169 to 287 s each on 16 vCPUs (AMD EPYC).", "LDA relaxation in VASP, 2 runs (20 atoms): 288 to 294 s each on 16 vCPUs (AMD EPYC).", "LDA forces on displaced atoms in VASP, 2 runs (20 atoms): 499 to 513 s each on 16 vCPUs (AMD EPYC).", "LDA permittivity and Born charges by perturbation theory in VASP (20 atoms): 1,282 s on 16 vCPUs (Intel Xeon).", "LDA relaxation under constant forces in VASP (20 atoms): 183 s on 16 vCPUs (AMD EPYC).", "LDA levels on a fine mesh in VASP (20 atoms): 252 s on 16 vCPUs (AMD EPYC).", "HSE06 single point in VASP, 2 runs (20 atoms): 379 to 583 s each on 32 vCPUs (AMD EPYC).", "dielectric-dependent hybrid single point in VASP (20 atoms): 237 s on 32 vCPUs (Intel Xeon)."]}